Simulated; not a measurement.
{"conductor": "MoSi2 (C11b)", "boundary": "(113)[1-10] symmetric tilt boundary", "disorientation_deg": 82, "series": ["The resistance of grain boundaries in MoSi2 (C11b): symmetric tilt about [1-10]", "The resistance of grain boundaries in MoSi2 (C11b): twins by 180° about the boundary's normal", "The resistance of the (113)[1-10] symmetric tilt boundary in C11b conductors"], "method": "Landauer transmission at zero bias between two semi-infinite perfect crystals, from plane-wave PAW DFT in our DFT code, in r²SCAN, PBEsol and LAK (the meta-GGA of Lebeda, Aschebrock and Kümmel), all on one structure. The junction's potential comes from a slab of 243 atoms, with about 25 Å or more of each crystal, k-points that span 38 Å or more, a Gaussian smearing of 0.1 eV and no search for lower electronic states. The program then solved that slab again with Fermi–Dirac occupations at 300 K, on k-points that it chose for an error of 1% in the resistance (155 inequivalent ones in r²SCAN, where the table of runs counts the first run's). Each crystal's potential comes from a bulk run of its own. The plane waves fade out smoothly around 450 eV in r²SCAN, 300 eV in PBEsol and 570 eV in LAK. The conductance per area, G, is averaged over the electrons' energies at 300 K, with the atoms at rest, and is summed over 698 inequivalent k-points in r²SCAN, which the program refined. With G₁ and G₂ the perfect crystals' ballistic conductances, the specific resistance is 1/G − (1/G₁ + 1/G₂)/2, a formula that takes the arriving electrons' directions to be randomised. 1 fΩ m² is 10⁻¹⁵ Ω m².", "structure_found_by": "The clean boundary is flat, ordered and at 0 K. 1,145 trials on interatomic potentials, ranked by the learned potential PET-MAD, proposed its forms, at the crystal's own composition. r²SCAN relaxed the best in a periodic bicrystal, whose boundaries are about 12 Å apart, and this is the lowest that ended soundly, or the simplest that ties with it. It was then set between two perfect crystals at r²SCAN's lattice, which were held at the offset of that bicrystal's grains, and r²SCAN relaxed the 20 Å between them again, in a slab with about 7 Å or more of each.", "tests": "On 15 ordered grain boundaries in 11 conductors, 25 Å of each crystal in the slab changed the resistance by at most 0.5%. Relaxing a region about 10 Å thicker around each of those boundaries changed its resistance by at most 2%. As a second code, SIESTA with TBtrans repeated 200 of our smaller ordered boundaries in PBEsol, on the same structures and by the same formula. Of those, 95 had a guest, and 183 were drawn at random. It gave no result on 2 more. Our DFT code's whole resistance differed from SIESTA's by a median 1.3%, and by at most 20%.", "lab_check": "We found no usable measurement of the resistance of a boundary or fault in such a compound. On elemental metals' clean boundaries this method missed its lab check, as in earlier studies, since real polycrystals resisted up to several times as much.", "doubts": ["Some of these results are doubtful; see the notes after them."], "results": {"r²SCAN": {"specific_resistance_fOhm_m2": 20.4, "conductance_per_fOhm_m2": 0.03594, "perfect_crystal's_ballistic_conductance_per_fOhm_m2": 0.135, "percent_of_channels_reflected": 73.3, "program's_estimate_of_the_k_sum's_error_in_the_conductance_percent": 0.8}, "PBEsol": {"specific_resistance_fOhm_m2": 17.8, "conductance_per_fOhm_m2": 0.04102, "perfect_crystal's_ballistic_conductance_per_fOhm_m2": 0.151, "percent_of_channels_reflected": 72.8, "program's_estimate_of_the_k_sum's_error_in_the_conductance_percent": 0.8}, "LAK": {"specific_resistance_fOhm_m2": 22.7, "conductance_per_fOhm_m2": 0.03217, "perfect_crystal's_ballistic_conductance_per_fOhm_m2": 0.119, "percent_of_channels_reflected": 73.0, "program's_estimate_of_the_k_sum's_error_in_the_conductance_percent": 0.7}}, "range_across_methods_as_percent_of_their_mean": 24.4, "resistivity_that_one_such_boundary_across_a_line_every_10_nm_would_add_uOhm_cm": {"r²SCAN": 204, "PBEsol": 178, "LAK": 227}, "copper_calculated_likewise": {"boundary": "Σ5 (210)[001] symmetric tilt boundary", "specific_resistance_fOhm_m2": {"r²SCAN": 0.142, "PBEsol": 0.14, "LAK": 0.146}, "this_boundary's_over_that": {"r²SCAN": 140, "PBEsol": 130, "LAK": 160}}, "the_boundary": {"about": "In r²SCAN, for the clean boundary in the periodic bicrystal. A bond joins unlike atoms within 3.28 Å. An atom is disturbed if its neighbours lie, as a root mean square, over a tenth of the shortest bond from their places in either grain.", "lattice_constants_A": [3.202, 3.202, 7.818], "energy_J_m2": 2.186, "excess_volume_A3_per_A2": 0.45, "repeat's_area_A2": 46.9, "the_boundary's_plane_is": "a mirror", "disturbed_atoms_per_nm2": 32.0, "net_bonds_missing_per_nm2": 12.8, "shortest_distances_A": {"bicrystal": {"Mo–Mo": 2.48, "Mo–Si": 2.49, "Si–Si": 2.32}, "bulk": {"Mo–Mo": 3.2, "Mo–Si": 2.6, "Si–Si": 2.58}}}, "its_electrons": {"method": "r²SCAN", "percent_reflected_at_0.15_eV_below_the_Fermi_level_at_it_and_0.15_eV_above": [66, 74, 71], "least_and_most_Bader_charge_e": {"between_the_crystals": {"Si": [-0.2, 0.02], "Mo": [0.16, 0.43]}, "in_the_lower_crystal": {"Si": -0.08, "Mo": 0.15}}}, "structure": {"repeat_in_the_plane_A": [[4.528, 0.0, 0.0], [2.264, 10.3564, 0.0]], "lower_crystal": {"fills_the_heights_below_A": 2.363, "vectors_A": [[-4.528, 0.0, 0.0], [-2.264, -10.3564, 0.0], [0.0, -4.4358, 0.8546]], "atoms_A": [["Mo", 2.264, 7.387, 2.791], ["Si", 2.264, 5.408, 4.51], ["Si", 2.264, 3.464, 6.199]]}, "atoms_between_A": [["Si", 2.264, 0.484, 2.777], ["Mo", 2.264, 7.38, 2.792], ["Si", 4.528, 3.917, 2.799], ["Si", 4.528, 6.405, 3.631], ["Mo", 2.264, 2.941, 3.647], ["Si", 2.264, 9.839, 3.656], ["Si", 4.528, 1.966, 4.492], ["Mo", 4.528, 8.865, 4.501], ["Si", 2.264, 5.399, 4.504], ["Si", 2.264, 7.889, 5.344], ["Mo", 4.528, 4.418, 5.355], ["Si", 2.264, 0.962, 5.379], ["Si", 2.264, 3.441, 6.196], ["Si", 4.528, 6.879, 6.206], ["Mo", 0.0, -0.009, 6.212], ["Mo", 2.264, 5.899, 7.036], ["Si", 4.528, 9.368, 7.057], ["Si", 4.528, 2.442, 7.097], ["Si", 4.528, 4.942, 7.91], ["Si", 2.264, 8.376, 7.941], ["Mo", 2.264, 1.465, 7.947], ["Si", 2.264, 3.905, 8.745], ["Mo", 4.528, 7.403, 8.753], ["Si", 4.528, 0.482, 8.763], ["Si", 2.264, 6.409, 9.601], ["Si", 4.528, 9.861, 9.679], ["Mo", 4.528, 2.911, 9.693], ["Si", 4.528, 5.393, 10.422], ["Mo", 2.264, 8.839, 10.46], ["Si", 2.264, 1.997, 10.634], ["Mo", 2.264, 4.457, 11.175], ["Si", 4.528, 7.914, 11.246], ["Si", 4.528, 0.878, 11.259], ["Si", 4.528, 3.693, 12.418], ["Si", 2.264, 6.942, 12.418], ["Mo", 4.528, 10.279, 12.418], ["Si", 4.528, 0.878, 13.576], ["Si", 4.528, 7.914, 13.589], ["Mo", 2.264, 4.457, 13.66], ["Si", 2.264, 1.997, 14.202], ["Mo", 2.264, 8.839, 14.375], ["Si", 4.528, 5.393, 14.413], ["Mo", 4.528, 2.911, 15.143], ["Si", 4.528, 9.861, 15.157], ["Si", 2.264, 6.409, 15.235], ["Si", 4.528, 0.482, 16.072], ["Mo", 4.528, 7.403, 16.082], ["Si", 2.264, 3.905, 16.09], ["Mo", 2.264, 1.465, 16.888], ["Si", 2.264, 8.376, 16.895], ["Si", 4.528, 4.942, 16.926], ["Si", 4.528, 2.442, 17.739], ["Si", 4.528, 9.368, 17.778], ["Mo", 2.264, 5.899, 17.799], ["Si", 2.264, 3.441, 18.639], ["Mo", 0.0, -0.009, 18.623], ["Si", 4.528, 6.879, 18.629], ["Si", 2.264, 0.962, 19.456], ["Mo", 4.528, 4.418, 19.48], ["Si", 2.264, 7.889, 19.492], ["Si", 2.264, 5.399, 20.332], ["Mo", 4.528, 8.865, 20.335], ["Si", 4.528, 1.966, 20.344], ["Si", 2.264, 9.839, 21.179], ["Mo", 2.264, 2.941, 21.188], ["Si", 4.528, 6.405, 21.204], ["Si", 4.528, 3.917, 22.036], ["Mo", 2.264, 7.38, 22.043], ["Si", 2.264, 0.484, 22.058]], "upper_crystal": {"fills_the_heights_above_A": 22.472, "vectors_A": [[4.528, 0.0, 0.0], [2.264, 10.3564, 0.0], [0.0, 4.4358, 0.8546]], "atoms_A": [["Mo", 2.264, 1.485, 16.917], ["Si", 2.264, 3.464, 18.637], ["Si", 2.264, 5.408, 20.326]]}}, "notes_on_the_results": {"doubts": ["In r²SCAN, PBEsol and LAK: a crystal has few channels. ", "In r²SCAN, PBEsol and LAK: the program warned of short lead.", "In the transmission's longer slab r²SCAN leaves a force of 0.19 eV/Å on a relaxed atom."]}, "run_times": ["r²SCAN relaxation between two leads, in our DFT code (117 atoms): 11 s on one H200.", "r²SCAN transmission in our DFT code (243 atoms): 676 s on one H200.", "PBEsol transmission in our DFT code (243 atoms): 588 s on one H200.", "LAK transmission in our DFT code (243 atoms): 1,493 s on one H200."]}